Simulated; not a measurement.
{"formula": "Y5Ru", "space_group": "C2/m", "property": "orbital make-up of the electronic states", "method": {"name": "r²SCAN, with Löwdin's projections of the states", "program": "our DFT code", "known_error": "In our tests on 61 crystals, our DFT code and VASP agreed within 0.05 eV on a centre and 1 point on a share nine times in ten, but another choice of orbitals often changes a share by 10 to 60% of itself, and typically moves a centre by 0.1 eV, or by 0.3 for an early metal's d and 0.7 for a metal's p."}, "notes": ["Our DFT code projects the states on free atoms' orbitals, made orthogonal by Löwdin's method, and our own script averages over energy, so counts and shares are approximate.", "A shell's centre is the mean energy of the middle 80% of its filled states, over all its element's atoms, and its marks are the means around their 10% and 90% points. Its count includes its share of the bonds, so a formally empty shell has one too.", "Energies are from the Fermi level, and states are counted down to −12 eV, or −17 for Y 4d. A shell may have gaps between its marks, so its centre is a mean and needn't be a level. Weight in a distant band can pull a mark far out, and the centre too.", "Densities of states are of both spins, and are converged to about 5%, except beside narrow peaks and in dips. Those at the Fermi level are averaged over about 0.1 eV, so beside a steep edge they take in its tail.", "The rest of the states lies in shells that aren't named, such as most elements' outer s, or in no orbital, as between the atoms. Most metals' empty p shells aren't projected on, so their neighbours' counts and shares take in part of that weight.", "The d shell of Y is wide enough to take in part of the neighbours' states, so its weight in the filled states and at the Fermi level can be too high."], "caution": "The crystal's structure or ground state is in some doubt; see the notes after the results.", "structure": {"cell": {"a": 12.294, "b": 3.56, "c": 8.544, "beta": 111.81}, "sites": [["Y", "2a", 0, 0, 0], ["Y", "4i", 0.3368, 0, 0.216], ["Y", "4i", 0.3702, 0, 0.6262], ["Ru", "2c", 0, 0, 0.5]], "relaxed_in": "r²SCAN", "starting_structure": "a calculated one from the Alexandria database"}, "values": {"filled_shells": {"Y 4d": {"electrons_per_atom": 2.0, "centre_eV": -1.25, "lower_mark_eV": -2.6, "upper_mark_eV": -0.2}, "Ru 4d": {"electrons_per_atom": 7.5, "centre_eV": -1.93, "lower_mark_eV": -2.6, "upper_mark_eV": -1.1}}, "states_at_the_fermi_level_per_eV_per_atom": 0.75, "mean_states_per_eV_per_atom_in_ranges_from_the_fermi_level": {"−1.5 to 0 eV": 1.0, "−0.3 to 0 eV": 0.96, "0 to 0.3 eV": 0.69, "0 to 1.5 eV": 1.14}, "shares_at_the_fermi_level_percent": {"Y 4d": 81, "Ru 4d": 6, "the rest": 13}, "states_at_the_fermi_level_per_eV_per_atom_of_its_element": {"Y 4d": 0.73, "Ru 4d": 0.25}}, "ground_state": {"method": "r²SCAN", "program": "our DFT code", "energy_above_hull_meV_per_atom": 78, "magnetic_order": "ferrimagnetic", "kind_of_order_is_decided_in_this_method": false}, "notes_on_the_results": {"notes": ["Within 1.5 eV of the Fermi level the density of states, per eV and atom and averaged over about 0.1 eV, is highest (1.43) at the upper end of that range. Within 1.5 eV of the Fermi level it is lowest (0.66) at +0.15 eV.", "The remaining notes are on the crystal's structure and ground state.", "The magnetic order is undecided, since the lowest states are too close to rank with confidence. DFT often gives a metal weak moments that the real one lacks, so this one's may not be real.", "In its magnetic order, a distortion shifts atoms by up to 0.03 Å, which is averaged out in the structure that is given."]}, "run_times": {"this_property": ["Our DFT code, r²SCAN single point with density of states, with its SCF unconverged (24 atoms, 300 k-points, 2,166-point k-mesh for the density of states, spin-polarised): 16 min on 16 vCPUs (AMD EPYC).", "Our DFT code, r²SCAN single point with density of states (24 atoms, 300 k-points, 2,166-point k-mesh for the density of states, spin-polarised): 43 min on 32 vCPUs (AMD EPYC).", "Together these used 27 vCPU-hours."]}}